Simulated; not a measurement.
{"material": "amorphous Al₀.₈Ti₀.₂O₁.₆ on monolayer MoSe₂", "family": "amorphous insulators on monolayer channels", "design": {"channel": "MoSe2", "host": "Al", "guest": "Ti", "share": 0.2, "nitrogen": 0}, "what": "one cell of amorphous Al₀.₈Ti₀.₂O₁.₆", "formula": "Al36Ti9O72", "method": "Quenched from the melt with the learned potential PET-MAD, which also gave the vibrations, and relaxed with its cell in r²SCAN (our DFT code). The gap with vibrations is from one snapshot, so its difference from the gap at rest is noisy. A gap is at Γ. It passes over one filled level for every 20 anions, and up to as many empty ones that are spread over fewer than ten atoms. Our DFT code is version 0.2.0, and VASP is version 6.6.1, in our patched build r10. PET-MAD gives forces in two ways, as the gradient of its energy and by a quicker direct prediction, which needn't agree with it. This cell was quenched with the gradient, and the glasses in the method's own check against measurements with the direct forces. The optical permittivity is from r²SCAN in VASP.", "check_against_measurements": {"summary": "This method failed its check, against 20 barriers for holes by photoemission on MoS₂ and WS₂ of one or more layers. A change of insulator was 1.31 eV off (root mean square), where 0.5 was allowed and predicting no change gives 1.28. The values were 1.0 eV off, and the worst, one each of TiO₂ and ZnO, 2.5 eV. Three changes of channel on silica were 0.95 eV off, against 0.57. Six conduction edges by internal photoemission were from 0.4 eV too low to 1.4 eV too high. These figures are from before hydrogen was tethered to the anions in the melt. The channel's gap, which the barrier for electrons subtracts, is unchecked, as are the density, the permittivity and the bonds.", "properties": {}}, "caveats": ["By our own rule, a cell is partly crystallised if its cations' strongest Bragg peak is over half a perfect crystal's. Glassy ones have 0.15 to 0.4 of it, and some lie between.", "The hybrid's gaps of these glasses can miss those of real films by about 2 eV either way. Silica's is 9.9 eV against a measured 8.9 (Afanas'ev and Stesmans, 2000)."], "quench_ps": 14.7, "partly_crystallised": false, "density_g_cm3": 3.246, "optical_permittivity_zz": 3.275, "gap_ev": {"r2scan": 3.747, "hse06": 5.082, "dielectric_dependent_pbe0": 6.441, "dielectric_dependent_pbe0_with_vibrations": 6.337}, "cations": {"Al": {"anions_around": 4.694, "median_bond_angstrom": 1.815}, "Ti": {"anions_around": 5.556, "median_bond_angstrom": 1.952}}, "largest_force_left_ev_angstrom": 0.043, "structure_from_learned_potential": {"lattice_angstrom": [[10.953, 0.0, 0.0], [0.0, 10.953, 0.0], [0.0, 0.0, 10.953]], "sites_fractional": [["O", 0.0316, 0.038, 0.8008], ["O", 0.9944, 0.3056, 0.4174], ["O", 0.5536, 0.5819, 0.8021], ["O", 0.4647, 0.1314, 0.9834], ["Al", 0.2221, 0.89, 0.9268], ["Al", 0.5543, 0.7932, 0.5298], ["Al", 0.8251, 0.4894, 0.6798], ["Al", 0.749, 0.6008, 0.408], ["O", 0.9528, 0.1612, 0.5814], ["O", 0.0806, 0.9178, 0.007], ["O", 0.732, 0.1859, 0.4627], ["Al", 0.536, 0.5282, 0.9554], ["Ti", 0.6642, 0.9654, 0.7764], ["O", 0.4621, 0.8454, 0.4073], ["Al", 0.6388, 0.272, 0.8038], ["Al", 0.3078, 0.4564, 0.1406], ["Al", 0.5307, 0.745, 0.8154], ["O", 0.8425, 0.8314, 0.9943], ["O", 0.1765, 0.4099, 0.8356], ["Al", 0.8937, 0.1732, 0.4319], ["O", 0.5806, 0.1211, 0.7712], ["Al", 0.7452, 0.135, 0.033], ["O", 0.2335, 0.8101, 0.7892], ["Al", 0.4995, 0.4545, 0.7235], ["O", 0.2908, 0.6115, 0.2117], ["O", 0.879, 0.5978, 0.0602], ["Al", 0.1633, 0.8878, 0.474], ["Ti", 0.3503, 0.7011, 0.3431], ["O", 0.6961, 0.7391, 0.1665], ["O", 0.6807, 0.4925, 0.023], ["O", 0.0634, 0.6284, 0.9386], ["O", 0.8632, 0.576, 0.8163], ["O", 0.4769, 0.4025, 0.1689], ["Al", 0.0416, 0.3024, 0.5863], ["O", 0.388, 0.547, 0.0176], ["O", 0.713, 0.4962, 0.2733], ["O", 0.6755, 0.0055, 0.9636], ["O", 0.3649, 0.553, 0.4462], ["O", 0.4744, 0.7153, 0.2263], ["Al", 0.0922, 0.7864, 0.7131], ["Al", 0.2887, 0.0059, 0.2887], ["Al", 0.3606, 0.3871, 0.4216], ["O", 0.1378, 0.4611, 0.1074], ["Ti", 0.6702, 0.8406, 0.0225], ["O", 0.9675, 0.4152, 0.6762], ["O", 0.1378, 0.6306, 0.4275], ["O", 0.4666, 0.9018, 0.8212], ["O", 0.6282, 0.7011, 0.4227], ["Al", 0.6718, 0.0235, 0.4841], ["O", 0.2844, 0.8132, 0.0535], ["Al", 0.1592, 0.1322, 0.8186], ["Al", 0.3983, 0.2711, 0.9425], ["Ti", 0.0799, 0.3817, 0.2856], ["O", 0.1068, 0.6262, 0.684], ["O", 0.1562, 0.0177, 0.1937], ["O", 0.1705, 0.4141, 0.552], ["O", 0.0675, 0.9073, 0.6069], ["O", 0.5278, 0.7196, 0.9842], ["Al", 0.0178, 0.6835, 0.3319], ["Al", 0.153, 0.852, 0.152], ["O", 0.8953, 0.0714, 0.0367], ["Al", 0.9499, 0.0171, 0.6574], ["O", 0.5259, 0.1055, 0.4912], ["Al", 0.1293, 0.3503, 0.9859], ["O", 0.6448, 0.1896, 0.1597], ["O", 0.7397, 0.3957, 0.7751], ["O", 0.1099, 0.1895, 0.9671], ["O", 0.3476, 0.2645, 0.5327], ["Al", 0.2733, 0.3288, 0.6794], ["O", 0.9145, 0.0624, 0.3153], ["O", 0.3444, 0.2265, 0.7964], ["O", 0.2636, 0.7837, 0.5513], ["Al", 0.3675, 0.1019, 0.5271], ["Al", 0.8082, 0.4194, 0.9241], ["O", 0.9945, 0.5223, 0.2691], ["O", 0.8442, 0.9693, 0.5257], ["Al", 0.3499, 0.8539, 0.6808], ["O", 0.2474, 0.0302, 0.4423], ["O", 0.4064, 0.092, 0.2408], ["O", 0.631, 0.9188, 0.6053], ["O", 0.9694, 0.3969, 0.9396], ["O", 0.571, 0.3302, 0.648], ["Al", 0.5148, 0.0774, 0.1289], ["Al", 0.3919, 0.6947, 0.0875], ["Ti", 0.8735, 0.9097, 0.3769], ["Al", 0.9086, 0.6976, 0.9182], ["Al", 0.0355, 0.5856, 0.0999], ["Al", 0.42, 0.0643, 0.818], ["O", 0.2701, 0.0322, 0.8819], ["O", 0.6967, 0.9278, 0.3539], ["O", 0.0359, 0.8494, 0.3793], ["Ti", 0.2187, 0.5757, 0.5563], ["Al", 0.5895, 0.8181, 0.2837], ["O", 0.4715, 0.7444, 0.6582], ["O", 0.7692, 0.5236, 0.5409], ["Al", 0.5879, 0.2538, 0.5092], ["O", 0.0613, 0.7246, 0.1789], ["O", 0.5142, 0.3713, 0.8783], ["O", 0.1483, 0.2242, 0.6845], ["O", 0.6793, 0.805, 0.8362], ["O", 0.5705, 0.9254, 0.1463], ["Al", 0.9407, 0.9448, 0.9084], ["Ti", 0.0446, 0.1131, 0.1043], ["O", 0.0311, 0.2579, 0.1818], ["O", 0.2898, 0.3251, 0.0396], ["O", 0.9681, 0.8073, 0.8102], ["Ti", 0.605, 0.3533, 0.2366], ["O", 0.8615, 0.7092, 0.3629], ["O", 0.5262, 0.3459, 0.3895], ["Al", 0.7441, 0.589, 0.1414], ["Ti", 0.0491, 0.5091, 0.8103], ["O", 0.7398, 0.261, 0.9395], ["O", 0.8213, 0.0015, 0.7667], ["O", 0.3527, 0.4722, 0.675], ["O", 0.2555, 0.3784, 0.2968], ["O", 0.2519, 0.8428, 0.2953], ["O", 0.358, 0.016, 0.66]]}, "structure_after_r2scan": {"lattice_angstrom": [[11.261, 0.105, 0.201], [0.105, 10.695, -0.047], [0.201, -0.047, 10.853]], "sites_fractional": [["O", 0.0098, 0.0395, 0.8068], ["O", 0.9983, 0.3135, 0.4214], ["O", 0.5457, 0.581, 0.8006], ["O", 0.4546, 0.1258, 0.9841], ["Al", 0.2506, 0.8888, 0.9193], ["Al", 0.5569, 0.7977, 0.5309], ["Al", 0.8302, 0.4857, 0.6767], ["Al", 0.7543, 0.6036, 0.4053], ["O", 0.9672, 0.1552, 0.5729], ["O", 0.0931, 0.9085, 0.003], ["O", 0.7413, 0.191, 0.4643], ["Al", 0.5388, 0.5297, 0.9573], ["Ti", 0.6713, 0.9754, 0.7712], ["O", 0.4669, 0.8547, 0.4117], ["Al", 0.6391, 0.2709, 0.8025], ["Al", 0.3068, 0.4579, 0.1416], ["Al", 0.5216, 0.7473, 0.8184], ["O", 0.837, 0.8335, 0.995], ["O", 0.1714, 0.4041, 0.8463], ["Al", 0.9003, 0.1781, 0.4301], ["O", 0.5734, 0.1185, 0.7715], ["Al", 0.7465, 0.1323, 0.0356], ["O", 0.2246, 0.8068, 0.782], ["Al", 0.4871, 0.4514, 0.7273], ["O", 0.2975, 0.6158, 0.2183], ["O", 0.8775, 0.6031, 0.0643], ["Al", 0.1641, 0.8877, 0.4704], ["Ti", 0.3549, 0.706, 0.3507], ["O", 0.6931, 0.7408, 0.1652], ["O", 0.682, 0.493, 0.0201], ["O", 0.0548, 0.6294, 0.9354], ["O", 0.8582, 0.5705, 0.8194], ["O", 0.4763, 0.4044, 0.17], ["Al", 0.0504, 0.2958, 0.5874], ["O", 0.39, 0.5466, 0.0179], ["O", 0.7142, 0.4962, 0.2722], ["O", 0.6776, 0.0089, 0.9601], ["O", 0.3607, 0.5508, 0.4462], ["O", 0.478, 0.7166, 0.2323], ["Al", 0.0858, 0.7828, 0.7194], ["Al", 0.2827, 0.0133, 0.2871], ["Al", 0.364, 0.3823, 0.416], ["O", 0.1409, 0.4717, 0.1108], ["Ti", 0.6664, 0.8419, 0.0207], ["O", 0.9711, 0.4097, 0.6786], ["O", 0.125, 0.6123, 0.429], ["O", 0.4251, 0.8873, 0.8413], ["O", 0.6315, 0.7023, 0.422], ["Al", 0.6826, 0.0248, 0.4818], ["O", 0.2935, 0.8152, 0.0561], ["Al", 0.1341, 0.1286, 0.828], ["Al", 0.3969, 0.2714, 0.9409], ["Ti", 0.0845, 0.3957, 0.2956], ["O", 0.1031, 0.6212, 0.6844], ["O", 0.1564, 0.0214, 0.1937], ["O", 0.1755, 0.4025, 0.554], ["O", 0.0692, 0.9034, 0.6087], ["O", 0.5321, 0.7158, 0.9903], ["Al", 0.0179, 0.6839, 0.3345], ["Al", 0.159, 0.851, 0.1481], ["O", 0.8939, 0.0676, 0.047], ["Al", 0.9496, 0.0145, 0.6546], ["O", 0.5389, 0.1068, 0.4856], ["Al", 0.1284, 0.3461, 0.0002], ["O", 0.6388, 0.1898, 0.1594], ["O", 0.7469, 0.385, 0.7674], ["O", 0.0979, 0.1854, 0.9805], ["O", 0.3532, 0.2575, 0.5267], ["Al", 0.277, 0.3181, 0.6758], ["O", 0.926, 0.0727, 0.3011], ["O", 0.3606, 0.2327, 0.7885], ["O", 0.2656, 0.7752, 0.5386], ["Al", 0.382, 0.0916, 0.5143], ["Al", 0.8084, 0.413, 0.9177], ["O", 0.9853, 0.5264, 0.2676], ["O", 0.8502, 0.9706, 0.5123], ["Al", 0.3423, 0.8446, 0.6739], ["O", 0.2484, 0.0325, 0.4458], ["O", 0.4023, 0.0986, 0.2476], ["O", 0.6387, 0.9177, 0.6019], ["O", 0.9653, 0.395, 0.9467], ["O", 0.5722, 0.3339, 0.6483], ["Al", 0.5085, 0.0826, 0.1294], ["Al", 0.3972, 0.6945, 0.0954], ["Ti", 0.877, 0.9083, 0.3631], ["Al", 0.9028, 0.6945, 0.9185], ["Al", 0.0293, 0.5887, 0.0991], ["Al", 0.4108, 0.0647, 0.81], ["O", 0.2584, 0.042, 0.8694], ["O", 0.7052, 0.9305, 0.3455], ["O", 0.0369, 0.8509, 0.3821], ["Ti", 0.2133, 0.5694, 0.5558], ["Al", 0.5918, 0.8214, 0.2843], ["O", 0.4717, 0.7471, 0.6575], ["O", 0.785, 0.5265, 0.5364], ["Al", 0.595, 0.258, 0.5071], ["O", 0.0651, 0.7267, 0.1803], ["O", 0.5172, 0.3695, 0.8835], ["O", 0.1508, 0.2171, 0.692], ["O", 0.6648, 0.8111, 0.8337], ["O", 0.568, 0.9291, 0.147], ["Al", 0.9536, 0.9385, 0.9282], ["Ti", 0.032, 0.1161, 0.1288], ["O", 0.0367, 0.2722, 0.1884], ["O", 0.287, 0.3215, 0.0427], ["O", 0.9577, 0.8094, 0.8099], ["Ti", 0.6039, 0.3572, 0.2325], ["O", 0.8627, 0.7176, 0.3598], ["O", 0.5291, 0.3484, 0.3886], ["Al", 0.7424, 0.5881, 0.1387], ["Ti", 0.0463, 0.4983, 0.8151], ["O", 0.7386, 0.2578, 0.9391], ["O", 0.8075, 0.0333, 0.7345], ["O", 0.3455, 0.4696, 0.678], ["O", 0.2575, 0.3799, 0.2967], ["O", 0.2517, 0.846, 0.2982], ["O", 0.3728, 0.0061, 0.6509]]}, "run_times": ["r²SCAN and HSE06 on the channel in our DFT code, 2 runs (3 to 12 atoms): 10 to 58 s each on 16 vCPUs (AMD EPYC).", "melt and quench of the film with PET-MAD, 16 runs (155 atoms): 1,010 to 2,825 s each on 4 vCPUs (AMD EPYC, Intel Xeon).", "relaxation of the sheet on the film with PET-MAD and D3, 16 runs (191 atoms): 685 to 983 s each on 4 vCPUs (AMD EPYC).", "r²SCAN+rVV10 relaxation of the stack in our DFT code, 16 runs (191 atoms): 87 to 249 s each on 16 vCPUs (AMD EPYC, Intel Xeon).", "melt, quench and vibrations of the glass with PET-MAD, on its energy's gradient, 6 runs (117 atoms): 2,584 to 2,956 s each on 4 vCPUs (Intel Xeon).", "r²SCAN relaxation of the glass in our DFT code, 6 runs (117 atoms): 108 to 408 s each on 16 vCPUs (AMD EPYC, Intel Xeon).", "levels of the glass in our DFT code, once with HSE06 and twice with dielectric-dependent PBE0, 6 runs (117 atoms): 160 to 321 s each on 16 vCPUs (AMD EPYC, Intel Xeon)."]}